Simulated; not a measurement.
{"step": "Ir(CH2CHCH2)3* + O* → Ir(CH2CHCH2)2(CH2CCH2)* + OH*", "covered_by": "O*, 8 in the cell, or 5.0 a nm²", "face": "Ir(111)", "about": "Part of a network of reactions for the thermal atomic layer deposition of Ir on itself. The slab was cut from the crystal at rev-vdW-DF2's lattice (a = 3.859 Å), and is 11.1 Å thick, with its lowest 67% of atoms held. In rev-vdW-DF2's tests of this slab with Cl, CO and an adatom, a finer k-mesh than the energies' moved an energy of adsorption by up to 0.02 eV (1.0%), a wider cell (where the site was the same) by 0.05 eV (2.3%), and more held layers by 0.06 eV (2.9%), where the percentages are of those energies' mean size.", "method": "Plane-wave PAW DFT in our DFT code. rev-vdW-DF2 made the structures and vibrations, from starts that learned potentials proposed, and r²SCAN+rVV10, optB88-vdW and RPBE are single points on those structures. optB88-vdW is close kin to rev-vdW-DF2, so their agreement shows little. RPBE has no dispersion, so it binds large fragments too weakly, to the slab and to each other. A star marks what is adsorbed. Energies are electronic, with no zero-point energy unless they say so. PET-MAD ran with D3 dispersion. The slab is Ir150, with its lowest 100 atoms held, in a cell of 1.61 nm² by 32.5 Å, with a dipole correction. Its k-mesh is 2×2 shifted for structures and 3×3 shifted for energies, which are extrapolated from a Gaussian smearing of 0.2 eV. Each energy had a search for lower electronic states. rev-vdW-DF2's also tested for a magnet, and the other methods have spin only where it found one. In a bond or a structure the slab's atoms are marked (s) and the layer's (l), and z is from the slab's highest atom under the layer alone. Atoms count as bonded within 1.22 times the sum of their covalent radii plus 0.1 Å, and hollows of different stacking aren't told apart. Wavenumbers are with the slab held still, so by the reduced mass the stretch of a bond to one of its atoms is too low, by up to about half where that atom is much the lighter. The layer is held still too, so the stretch of a heavy atom's bond to one of its light atoms can be several times too low. The layer's copies are spectators, and whatever the equation names is added to them. Every structure has that same count, which stay whole on the slab but are arranged anew, and its energy is taken against the layer alone, as its own search arranged it, which needn't be the lowest way. What is added can squeeze the spectators into the rest of a small cell, which can cost more than on a wide face at this coverage. Only a metal atom that is added, bare or in a complex, may bond to spectators, and not if one of its ligands is their like. Any other bond to one counts as another species, and so as another step. Whether such a layer would form, or last at a process's temperature, isn't tested here. Each reactant and product is at its lowest found, in a cell of its own with the whole layer. But Ir(CH2CHCH2)3* was sought by landing the free molecule, so a lower form may lie behind a barrier. A path may pass through such a form, and the values still count from the given one.", "the_layer_alone_in_rev-vdW-DF2": {"copies_by_their_bonds": {"O to 3 Ir": 8}}, "search": "The learned potential PET-MAD began 18 scans and 40 guesses with the bonds half made, tried tops in 80 further arrangements of the spectators, and refined the lowest. DFT tried 3 of its lowest paths, and a lower one may exist. Moves between sites, of the spectators too, are taken to be faster than the step.", "known_errors": ["Against 15 barriers of small molecules on Ru, Rh, Ir and NiAl, derived from measurements (three are those of functionals that match molecular beams, one of them RPBE), the mean absolute error was 0.41 eV (46% of the mean size) in rev-vdW-DF2, 0.50 (55%) in r²SCAN+rVV10, 0.35 (39%) in optB88-vdW and 0.16 (18%) in RPBE. On average rev-vdW-DF2 put the 7 from the gas 0.56 eV (77%) too low, the 5 splittings on the surface 0.29 eV (31%) too low and the 3 recombinations 0.28 eV (22%) too high. In rev-vdW-DF2, 29 differences between them of over 0.2 eV (0.87 on average) were 58% off, and 86% had the right sign. So rev-vdW-DF2 missed our pass mark (0.2 eV and 25%, with differences under 50% off and 85% right in sign). RPBE met it. Trends between faces are barely tested. No measured case had a halogen, a precursor or a large ligand, or was on Mo or a silicide.", "In all 26 whole reactions that were checked against tabulated enthalpies (of metal halides, carbonyls and RuO₄), all four methods put the way from the gaseous precursor to the film too far uphill, by a mean 1.6 to 1.9 eV a molecule (47% to 57% of the mean size). Their spread doesn't show this error, and how it's shared among the steps is unknown.", "That check is of clean faces. Among spectators only two values were checked, water's binding among O on Ru and CO's barrier to burning among O on Rh (with 0.44 of a layer, against the measured 0.5), and the mean absolute error was 0.18 eV (20% of the mean size) in rev-vdW-DF2, 0.33 (37%) in r²SCAN+rVV10, 0.18 (21%) in optB88-vdW and 0.27 (30%) in RPBE. These are too few for a pass.", "A lower arrangement may exist. A fragment that is no step's reactant has seldom had such a start.", "Of 161 random states and tops on covered faces, a search twice as long from another seed found one lower by over 0.1 eV for 29 (18%), by 1.12 eV at most, and only a higher one for 25. It found one for 1 of the 2 that had none.", "In 14 random cases with no spin in the narrower cells, VASP's r²SCAN+rVV10 gave the saddles' heights over their two ends within 0.008 eV of this program's on average (1.0% of their mean size), and 0.04 eV at worst."], "outcome": "The top is a saddle that was converged on DFT's forces, with a negative curvature along its mode. DFT relaxations from its two sides gave the structures before and after it. Those could stop at 0.05 eV/Å, so either may be a shelf and no true minimum.", "top_above_the_reactants_eV": {"covered": {"rev-vdW-DF2": 0.9, "r²SCAN+rVV10": 0.97, "optB88-vdW": 0.89, "RPBE": 1.1, "range": "0.21 eV, 22% of their mean size (0.08 eV without RPBE)"}, "clean": {"r²SCAN+rVV10": 1.3, "optB88-vdW": 1.24, "RPBE": 1.36}}, "rise_of_the_top_from_the_clean_face_eV": {"r²SCAN+rVV10": -0.04, "optB88-vdW": 0.06, "RPBE": 0.33, "signs": "differ"}, "rates": {"about": "By transition-state theory, at kT/h over the highest in free energy of the top and the two sides, with no tunnelling, diffusion or count of equivalent paths. Where two fragments meet, a constant is per site, and is to be multiplied by both coverages. The adsorbate's atoms vibrate harmonically on a rigid slab, with imaginary modes and those under 50 cm⁻¹ raised to that, which understates the entropy of what is loosely bound. They leave out the layer's own vibrations and the entropy of its arrangements. The products apart have no energy here, so no rise to them is counted.", "°C": [200, 300, 400], "forward": {"rev-vdW-DF2_zero_point_change_to_the_top_eV": -0.11, "rev-vdW-DF2_prefactor_over_the_top_at_300_°C_per_s": "5.9e+12", "log10_rate_constant_per_s": {"rev-vdW-DF2": [4.3, 5.8, 6.9], "r²SCAN+rVV10": [3.6, 5.3, 6.4], "optB88-vdW": [4.4, 5.9, 7.0], "RPBE": [2.2, 4.1, 5.5], "range": [2.2, 1.8, 1.5], "range_without_RPBE": [0.8, 0.6, 0.6]}}}, "in_rev-vdW-DF2": {"apart": {"Ir(CH2CHCH2)3*": "C to 1 Ir (×2); H to 1 Ir", "O*": "O to 3 Ir"}, "along_the_path": {"before": {"eV_against_the_top_on_the_structures_mesh": -0.76, "parting_C21–H22_Å": 1.12, "forming_H22–O26_Å": 2.81, "bonded": "C to 1 Ir; O to 3 Ir"}, "top": {"eV_against_the_top_on_the_structures_mesh": 0.0, "parting_C21–H22_Å": 1.36, "forming_H22–O26_Å": 1.35, "bonded": "C to 1 Ir (×2); O to 2 Ir"}, "after": {"eV_against_the_top_on_the_structures_mesh": -0.7, "parting_C21–H22_Å": 2.36, "forming_H22–O26_Å": 1.0, "bonded": "C to 1 Ir (×2); O to 2 Ir"}}, "at_the_top": {"bonds_to_the_slab_Å": {"C21–Ir(s)": [2.24], "C23–Ir(s)": [2.12], "O26–Ir(s)": [2.06, 2.07]}, "own_bonds_Å": {"Ir1–C2": 2.17, "Ir1–C5": 2.18, "C2–C5": 1.42, "Ir1–C7": 2.18, "C5–C7": 1.42, "Ir1–C10": 2.16, "Ir1–C13": 2.14, "C10–C13": 1.43, "Ir1–C15": 2.15, "C13–C15": 1.43, "Ir1–C18": 2.18, "Ir1–C21": 2.43, "C18–C21": 1.43, "C21–H22": 1.36, "C21–C23": 1.5}, "bader_charge_e": -0.23, "bader_charges_e": {"Ir1": 0.61, "C2": -0.11, "C5": -0.06, "C7": -0.16, "C10": -0.08, "C13": -0.08, "C15": -0.07, "C18": -0.12, "C21": -0.29, "C23": -0.12, "O26": -0.82}, "work_function_eV": {"the_layer_alone": 6.11, "with_it": 4.47}, "wavenumbers_cm-1": "1309i 28 38 53 63 96 109 113 172 187 205 225 268 327 345 350 352 366 380 385 416 425 452 476 503 535 584 600 711 742 779 793 800 803 887 891 906 911 930 941 941 965 968 982 985 1005 1011 1018 1052 1125 1168 1183 1193 1204 1206 1300 1363 1374 1388 1432 1439 1459 1461 1466 2934 2974 2992 3003 3009 3023 3024 3065 3070 3084 3098 3098 3106 3117", "to_the_nearest_spectators_Å": ["H20–O(l) 2.34", "H24–O(l) 2.42", "H6–O(l) 2.47"], "structure_Å": "Ir1 0.00 0.00 4.12; C2 0.40 1.68 5.43; H3 -0.44 1.69 6.13; H4 1.38 1.78 5.90; C5 0.21 2.17 4.11; H6 1.05 2.55 3.52; C7 -1.00 1.83 3.47; H8 -1.93 1.78 4.05; H9 -1.14 2.03 2.41; C10 1.92 -0.85 4.63; H11 2.57 -1.07 3.78; H12 2.37 -0.23 5.41; C13 0.87 -1.76 4.96; H14 0.73 -2.69 4.41; C15 -0.13 -1.27 5.85; H16 -1.06 -1.83 5.95; H17 0.15 -0.67 6.72; C18 -1.38 -1.23 2.95; H19 -1.68 -2.16 3.45; H20 -2.21 -0.55 2.72; C21 -0.26 -1.29 2.07; H22 0.57 -0.22 1.93; C23 0.56 -2.54 1.98; H24 1.60 -2.43 2.32; H25 0.08 -3.40 2.47; O26 1.60 0.57 1.56; Ir(s) -0.59 -0.70 -0.06; Ir(s) 0.75 -3.00 -0.08; Ir(s) 2.13 -0.59 -0.06; Ir(s) 0.78 1.63 -0.01; O(l) -3.32 0.91 1.26; O(l) 3.51 -1.52 1.16; O(l) 0.86 3.32 1.18"}}, "notes": ["Some of the clean face's values are from a cell of another width."], "run_times": ["a search for a fragment's layers with the learned potential PET-MAD (179 atoms): 2,130 s on 16 vCPUs (AMD EPYC).", "anneals by molecular dynamics, and relaxations with a learned potential, and not DFT (158 atoms): 141 s on one shared H100.", "relaxations with a learned potential, and not DFT (158 atoms): 1 s on one shared H100.", "rev-vdW-DF2 relaxation of a slab in our DFT code, 4 runs (158 atoms): 162 to 243 s each on 16 vCPUs (AMD EPYC).", "a run of our DFT code that needed more memory, 3 runs (158 to 184 atoms): 204 to 382 s each on 16 vCPUs (AMD EPYC).", "rev-vdW-DF2 single point on a slab in our DFT code, with a search for lower electronic states, 3 runs (158 to 184 atoms): 683 to 1,271 s each on 32 vCPUs (AMD EPYC).", "a search for a fragment's poses with the learned potential PET-MAD (175 atoms): 2,022 s on 16 vCPUs (AMD EPYC).", "a search for a step's saddles with the learned potential PET-MAD, 2 runs (176 to 184 atoms): 3,687 to 5,797 s each on 16 vCPUs (AMD EPYC).", "a search for a fragment's poses among spectators with the learned potential PET-MAD (183 atoms): 793 s on 16 vCPUs (Intel Xeon).", "rev-vdW-DF2 search for a saddle and its ends in our DFT code, with the learned potential PET-MAD choosing the steps (184 atoms): 4,160 s on 16 vCPUs (AMD EPYC).", "r²SCAN+rVV10 single point on a slab in our DFT code, with a search for lower electronic states, 2 runs (158 to 184 atoms): 733 to 1,727 s each on 16 vCPUs (AMD EPYC, Intel Xeon).", "optB88-vdW single point on a slab in our DFT code, with a search for lower electronic states, 2 runs (158 to 184 atoms): 217 to 473 s each on 16 vCPUs (AMD EPYC, Intel Xeon).", "RPBE single point on a slab in our DFT code, with a search for lower electronic states, 2 runs (158 to 184 atoms): 166 to 427 s each on 16 vCPUs (AMD EPYC, Intel Xeon).", "rev-vdW-DF2 single point on a slab in our DFT code, with a search for lower electronic states (158 atoms): 92 s on 16 vCPUs (AMD EPYC).", "rev-vdW-DF2 force constants of an adsorbate by finite differences in our DFT code, 5 runs (184 atoms): 1,690 to 4,660 s each on 16 vCPUs (AMD EPYC, Intel Xeon)."]}